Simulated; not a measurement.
{"formula": "MnP2O8", "space_group": "C2/c", "property": "orbital make-up of the electronic states", "method": {"name": "r²SCAN+U (U = 1.7 eV on Mn), with Löwdin's projections of the states", "program": "our DFT code", "known_error": "In our tests on eleven compounds of Cr to Ni, VASP's U, which acts on other orbitals than our DFT code's, gave the d states 1 to 9 points more of the valence edge, in one made the lowest empty state another band's, and moved the d states' centre up by up to 0.4 eV and the anion's p down by up to 0.6 in the five where those were compared, while another choice of orbitals often changes a share by 10 to 60% of itself."}, "notes": ["Our DFT code projects the states on free atoms' orbitals, made orthogonal by Löwdin's method, and our own script averages over energy, so counts and shares are approximate.", "A shell's centre is the mean energy of the middle 80% of its filled states, over all its element's atoms, and its marks are the means around their 10% and 90% points. Its count includes its share of the bonds, so a formally empty shell has one too.", "What a shell has below the lowest energy that is counted, as in the 2s bands of N, O and F, is left out, so its count can be short.", "Energies are from the valence-band top, and states are counted down to −12 eV. A shell may have gaps between its marks, so its centre is a mean and needn't be a level. Weight in a distant band can pull a mark far out, and the centre too.", "The U lowers the filled states of the shell that it acts on and raises the empty ones, so these figures depend on its size.", "The shares of the highest filled and the lowest empty state are means over any states that are degenerate with them. Those within 0.3 eV can differ, since a flatter band nearby can outweigh that state.", "The rest of the states lies in shells that aren't named, such as most elements' outer s, or in no orbital, as between the atoms. Most metals' empty p shells aren't projected on, so their neighbours' counts and shares take in part of that weight.", "The remaining notes are on the crystal's structure and ground state.", "In our tests on oxides, the gap in r²SCAN with a U missed measured ones by 0.5 eV on average, and was about as often too wide as too narrow.", "r²SCAN+U can choose the wrong magnetic order, or give one to a crystal that really has none."], "structure": {"cell": {"a": 8.866, "b": 4.782, "c": 13.484, "beta": 107.4}, "sites": [["Mn", "4a", 0, 0, 0], ["P", "8f", 0.126, 0.4638, 0.3907], ["O", "8f", 0.0275, 0.2004, 0.3862], ["O", "8f", 0.0865, 0.4229, 0.7725], ["O", "8f", 0.0929, 0.3147, 0.9608], ["O", "8f", 0.2, 0.1099, 0.5863]], "relaxed_in": "r²SCAN+U (U = 1.7 eV on Mn)", "starting_structure": "a calculated one from the Alexandria database"}, "values": {"filled_shells": {"Mn 3d": {"electrons_per_atom": 4.7, "centre_eV": -4.31, "lower_mark_eV": -6.7, "upper_mark_eV": -1.3}, "P 3p": {"electrons_per_atom": 1.0, "centre_eV": -5.22, "lower_mark_eV": -7.2, "upper_mark_eV": -2.0}, "O 2p": {"electrons_per_atom": 4.8, "centre_eV": -3.1, "lower_mark_eV": -7.1, "upper_mark_eV": -0.5}}, "shares_within_0.3_eV_of_the_valence_band_top_percent": {"O 2p": 95, "Mn 3d": 3, "P 3p": 1, "the rest": 2}, "shares_within_0.3_eV_of_the_conduction_band_bottom_percent": {"Mn 3d": 56, "O 2p": 31, "P 3p": 2, "the rest": 11}, "shares_of_the_highest_filled_state_percent": {"O 2p": 97, "Mn 3d": 1, "the rest": 1}, "shares_of_the_lowest_empty_state_percent": {"Mn 3d": 61, "O 2p": 25, "P 3p": 2, "the rest": 12}}, "ground_state": {"method": "r²SCAN+U", "program": "our DFT code", "energy_above_hull_meV_per_atom": 128, "magnetic_order": "antiferromagnetic"}, "run_times": {"this_property": ["Our DFT code, r²SCAN+U single point with density of states (44 atoms, 45 k-points, 385-point k-mesh for the density of states, spin-polarised): 4.7 min on 16 vCPUs (AMD EPYC)."]}}